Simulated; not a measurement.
{"series": "Responses to fields and strains: GaN with n Mg on cation sites and n Zr on cation sites, in a cell of 48 formula units, as a film at 0% strain", "what_changes": "the number n", "about": "These values are gathered from the members' own records, and the series may have further members that aren't given here. A pair of members is compared in the methods that have both. The methods disagree on it if two put it in opposite orders, each by more than any stated margin, and it's otherwise too close to tell if one is within that margin. Signs are counted likewise. A percentage is null where the mean size is within the margin. Agreement between methods doesn't show that they're right.", "quantities": [{"quantity": "the wurtzite phase's static permittivity along c", "methods_and_checks": ["DFT, for one domain at 0 K, from structures that the learned potential PET-MAD proposed. Each functional has its own relaxations. Against measurements, the static permittivity of stress-free cells in r²SCAN+rVV10 had errors of +0 to +1% (2 values) in GaN."], "members": [{"member": "n = 0 (Ga48N48)", "r²SCAN+rVV10": 10.54, "r²SCAN": 10.63, "PBEsol": 11.19, "LDA": 10.7}, {"member": "n = 4 (Ga40Mg4Zr4N48)", "r²SCAN+rVV10": 12.31, "r²SCAN": 12.4, "PBEsol": 13.15, "LDA": 12.68}, {"member": "n = 8 (Ga32Mg8Zr8N48)", "r²SCAN+rVV10": 13.51, "r²SCAN": 13.47, "PBEsol": 14.3, "LDA": 14.11}], "agreement": {"margin": 0.05, "all methods": {"on_each_member's_sign": {"agree": 3, "disagree": 0}, "on_each_pair's_order": {"agree": 3, "disagree": 0}}, "r²SCAN against r²SCAN+rVV10": {"on_each_member's_sign": {"agree": 3, "disagree": 0}, "on_each_pair's_order": {"agree": 3, "disagree": 0}, "mean_difference": 0.0467, "mean_absolute_difference_as_percent_of_the_mean_size": 0.6, "mean_absolute_difference_in_changes_between_members_as_percent_of_their_mean_size": 4.4}, "PBEsol against r²SCAN+rVV10": {"on_each_member's_sign": {"agree": 3, "disagree": 0}, "on_each_pair's_order": {"agree": 3, "disagree": 0}, "mean_difference": 0.76, "mean_absolute_difference_as_percent_of_the_mean_size": 6.3, "mean_absolute_difference_in_changes_between_members_as_percent_of_their_mean_size": 6.4}, "LDA against r²SCAN+rVV10": {"on_each_member's_sign": {"agree": 3, "disagree": 0}, "on_each_pair's_order": {"agree": 3, "disagree": 0}, "mean_difference": 0.377, "mean_absolute_difference_as_percent_of_the_mean_size": 3.1, "mean_absolute_difference_in_changes_between_members_as_percent_of_their_mean_size": 14.8}}}, {"quantity": "the wurtzite phase's e33, in C/m²", "methods_and_checks": ["DFT, for one domain at 0 K, from structures that the learned potential PET-MAD proposed. Each functional has its own relaxations. This quantity wasn't checked against measurements in GaN."], "members": [{"member": "n = 0 (Ga48N48)", "r²SCAN+rVV10": 0.79, "r²SCAN": 0.73, "PBEsol": 0.75, "LDA": 0.81}, {"member": "n = 4 (Ga40Mg4Zr4N48)", "r²SCAN+rVV10": 1.25, "r²SCAN": 1.18, "PBEsol": 1.24, "LDA": 1.31}, {"member": "n = 8 (Ga32Mg8Zr8N48)", "r²SCAN+rVV10": 1.83, "r²SCAN": 1.71, "PBEsol": 1.79, "LDA": 1.97}], "agreement": {"margin": 0.015, "all methods": {"on_each_member's_sign": {"agree": 3, "disagree": 0}, "on_each_pair's_order": {"agree": 3, "disagree": 0}}, "r²SCAN against r²SCAN+rVV10": {"on_each_member's_sign": {"agree": 3, "disagree": 0}, "on_each_pair's_order": {"agree": 3, "disagree": 0}, "mean_difference": -0.0833, "mean_absolute_difference_as_percent_of_the_mean_size": 6.5, "mean_absolute_difference_in_changes_between_members_as_percent_of_their_mean_size": 5.8}, "PBEsol against r²SCAN+rVV10": {"on_each_member's_sign": {"agree": 3, "disagree": 0}, "on_each_pair's_order": {"agree": 3, "disagree": 0}, "mean_difference": -0.03, "mean_absolute_difference_as_percent_of_the_mean_size": 2.3, "mean_absolute_difference_in_changes_between_members_as_percent_of_their_mean_size": 2.9}, "LDA against r²SCAN+rVV10": {"on_each_member's_sign": {"agree": 3, "disagree": 0}, "on_each_pair's_order": {"agree": 3, "disagree": 0}, "mean_difference": 0.0733, "mean_absolute_difference_as_percent_of_the_mean_size": 5.7, "mean_absolute_difference_in_changes_between_members_as_percent_of_their_mean_size": 11.5}}}, {"quantity": "the wurtzite phase's d33 with its plane clamped, in pm/V", "methods_and_checks": ["DFT, for one domain at 0 K, from structures that the learned potential PET-MAD proposed. Each functional has its own relaxations. This quantity wasn't checked against measurements in GaN."], "members": [{"member": "n = 0 (Ga48N48)", "r²SCAN+rVV10": 1.96, "r²SCAN": 1.82, "PBEsol": 1.96, "LDA": 1.98}, {"member": "n = 4 (Ga40Mg4Zr4N48)", "r²SCAN+rVV10": 3.89, "r²SCAN": 3.71, "PBEsol": 4.09, "LDA": 4.06}, {"member": "n = 8 (Ga32Mg8Zr8N48)", "r²SCAN+rVV10": 7.48, "r²SCAN": 6.97, "PBEsol": 7.81, "LDA": 8.19}], "agreement": {"margin": 0.05, "all methods": {"on_each_member's_sign": {"agree": 3, "disagree": 0}, "on_each_pair's_order": {"agree": 3, "disagree": 0}}, "r²SCAN against r²SCAN+rVV10": {"on_each_member's_sign": {"agree": 3, "disagree": 0}, "on_each_pair's_order": {"agree": 3, "disagree": 0}, "mean_difference": -0.277, "mean_absolute_difference_as_percent_of_the_mean_size": 6.2, "mean_absolute_difference_in_changes_between_members_as_percent_of_their_mean_size": 6.7}, "PBEsol against r²SCAN+rVV10": {"on_each_member's_sign": {"agree": 3, "disagree": 0}, "on_each_pair's_order": {"agree": 3, "disagree": 0}, "mean_difference": 0.177, "mean_absolute_difference_as_percent_of_the_mean_size": 4.0, "mean_absolute_difference_in_changes_between_members_as_percent_of_their_mean_size": 6.0}, "LDA against r²SCAN+rVV10": {"on_each_member's_sign": {"agree": 3, "disagree": 0}, "on_each_pair's_order": {"agree": 3, "disagree": 0}, "mean_difference": 0.3, "mean_absolute_difference_as_percent_of_the_mean_size": 6.8, "mean_absolute_difference_in_changes_between_members_as_percent_of_their_mean_size": 12.5}}}, {"quantity": "the wurtzite phase's thickness coupling kt², in %", "methods_and_checks": ["DFT, for one domain at 0 K, from structures that the learned potential PET-MAD proposed. Each functional has its own relaxations. This quantity wasn't checked against measurements in GaN."], "members": [{"member": "n = 0 (Ga48N48)", "r²SCAN+rVV10": 1.6, "r²SCAN": 1.4, "PBEsol": 1.5, "LDA": 1.7}, {"member": "n = 4 (Ga40Mg4Zr4N48)", "r²SCAN+rVV10": 4.3, "r²SCAN": 3.8, "PBEsol": 4.2, "LDA": 4.5}, {"member": "n = 8 (Ga32Mg8Zr8N48)", "r²SCAN+rVV10": 10.3, "r²SCAN": 9.1, "PBEsol": 10.0, "LDA": 11.4}], "agreement": {"margin": 0.15, "all methods": {"on_each_member's_sign": {"agree": 3, "disagree": 0}, "on_each_pair's_order": {"agree": 3, "disagree": 0}}, "r²SCAN against r²SCAN+rVV10": {"on_each_member's_sign": {"agree": 3, "disagree": 0}, "on_each_pair's_order": {"agree": 3, "disagree": 0}, "mean_difference": -0.633, "mean_absolute_difference_as_percent_of_the_mean_size": 11.7, "mean_absolute_difference_in_changes_between_members_as_percent_of_their_mean_size": 11.5}, "PBEsol against r²SCAN+rVV10": {"on_each_member's_sign": {"agree": 3, "disagree": 0}, "on_each_pair's_order": {"agree": 3, "disagree": 0}, "mean_difference": -0.167, "mean_absolute_difference_as_percent_of_the_mean_size": 3.1, "mean_absolute_difference_in_changes_between_members_as_percent_of_their_mean_size": 2.3}, "LDA against r²SCAN+rVV10": {"on_each_member's_sign": {"agree": 3, "disagree": 0}, "on_each_pair's_order": {"agree": 3, "disagree": 0}, "mean_difference": 0.467, "mean_absolute_difference_as_percent_of_the_mean_size": 8.6, "mean_absolute_difference_in_changes_between_members_as_percent_of_their_mean_size": 11.5}}}, {"quantity": "the wurtzite phase's C33, in GPa", "methods_and_checks": ["DFT, for one domain at 0 K, from structures that the learned potential PET-MAD proposed. Each functional has its own relaxations. Against measurements, the stiffness of stress-free cells in r²SCAN+rVV10 had errors of −2 to +5% (5 values) in GaN."], "members": [{"member": "n = 0 (Ga48N48)", "r²SCAN+rVV10": 404.0, "r²SCAN": 399.0, "PBEsol": 382.0, "LDA": 409.0}, {"member": "n = 4 (Ga40Mg4Zr4N48)", "r²SCAN+rVV10": 322.0, "r²SCAN": 319.0, "PBEsol": 303.0, "LDA": 324.0}, {"member": "n = 8 (Ga32Mg8Zr8N48)", "r²SCAN+rVV10": 245.0, "r²SCAN": 245.0, "PBEsol": 230.0, "LDA": 241.0}], "agreement": {"margin": 1.5, "all methods": {"on_each_member's_sign": {"agree": 3, "disagree": 0}, "on_each_pair's_order": {"agree": 3, "disagree": 0}}, "r²SCAN against r²SCAN+rVV10": {"on_each_member's_sign": {"agree": 3, "disagree": 0}, "on_each_pair's_order": {"agree": 3, "disagree": 0}, "mean_difference": -2.67, "mean_absolute_difference_as_percent_of_the_mean_size": 0.8, "mean_absolute_difference_in_changes_between_members_as_percent_of_their_mean_size": 3.1}, "PBEsol against r²SCAN+rVV10": {"on_each_member's_sign": {"agree": 3, "disagree": 0}, "on_each_pair's_order": {"agree": 3, "disagree": 0}, "mean_difference": -18.7, "mean_absolute_difference_as_percent_of_the_mean_size": 5.8, "mean_absolute_difference_in_changes_between_members_as_percent_of_their_mean_size": 4.4}, "LDA against r²SCAN+rVV10": {"on_each_member's_sign": {"agree": 3, "disagree": 0}, "on_each_pair's_order": {"agree": 3, "disagree": 0}, "mean_difference": 1.0, "mean_absolute_difference_as_percent_of_the_mean_size": 1.1, "mean_absolute_difference_in_changes_between_members_as_percent_of_their_mean_size": 5.7}}}]}